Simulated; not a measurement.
{"formula": "LiGeTaO5", "space_group": "P2_1/c", "property": "refractive index and optical absorption", "method": {"name": "r²SCAN by independent particles, moved to HSE06's gap, without excitons, local fields, phonons or spin–orbit coupling", "program": "dft", "known_error": "In our tests on 54 crystals with direct gaps over 1.2 eV, it missed the refractive index measured below the gap by 3% on average, while Abbe numbers were about a quarter too high, and absorption near the edge was often only half the measured."}, "notes": ["The onsets share the error of HSE06's gap. In our tests on 35 oxides of early transition metals to which it gave over 4 eV, HSE06's gap was always wider than the measured one, mostly an edge of absorption, by 1.0 eV on average.", "Coordinates of k are in the reciprocal axes of the conventional cell.", "The remaining notes are on the crystal's structure and ground state.", "In a wide-gap oxide of Ti, V, Nb, Ta, Mo or W, the gap in r²SCAN is typically 0 to 15% below the measured edge of absorption, by our tests."], "structure": {"cell": {"a": 7.597, "b": 8.067, "c": 7.535, "beta": 119.61}, "sites": [["Li", "4e", 0.25, 0.0585, 0.4551], ["Ge", "4e", 0.2498, 0.1126, 0.0082], ["Ta", "4e", 0.2495, 0.7411, 0.2421], ["O", "4e", 0.0516, 0.2443, 0.3994], ["O", "4e", 0.2456, 0.511, 0.6959], ["O", "4e", 0.2515, 0.5129, 0.3204], ["O", "4e", 0.2512, 0.6809, 0.9993], ["O", "4e", 0.449, 0.2451, 0.6005]], "relaxed_in": "r²SCAN", "starting_structure": "a measured one from the Crystallography Open Database"}, "values": {"refractive_index_at_long_wavelengths": 1.86, "electronic_permittivity": 3.45, "refractive_index_at_589_nm": 1.89, "refractive_index_at_589_nm_by_polarisation": {"perpendicular to the bc plane": 1.85, "along b": 1.89, "along c": 1.94}, "birefringence_at_long_wavelengths": 0.08, "birefringence_at_589_nm": 0.088, "abbe_number": 37, "onset_of_direct_absorption_at_1_per_μm_eV": 6.02, "onset_above_band_gap_eV": 0.46, "onset_of_direct_absorption_at_10_per_μm_eV": 6.22, "direct_absorption_at_589_nm_per_μm": 0, "efficiency_of_an_ideal_solar_cell_0.5_μm_thick_by_direct_absorption_percent": 0.0}, "ground_state": {"method": "r²SCAN", "program": "dft", "energy_above_hull_meV_per_atom": 5, "magnetic_order": "none"}, "notes_on_the_results": {"notes": ["Every transition is moved up by 1.13 eV, which makes the least direct gap 5.56 eV, as in HSE06. That is also its band gap.", "The transition across r²SCAN's least direct gap, at the zone-boundary point k = (0.5, 0.5, 0), is forbidden or nearly so: its Kane energy 2|p|²/m is under 0.01 eV. The first transition at that point whose mean Kane energy is 1 eV or more lies 0.49 eV higher.", "Direct absorption that is under 1 per μm, but can still matter in a thick piece, begins at the least direct gap of 5.56 eV.", "The polarisations' onsets lie close together: their spread, from where one reaches 1 per μm to where all do, is 0.03 eV.", "Up to 13 eV, the mean ε₂, smoothed by 0.1 eV, has a peak of 7.0 at 6.9 eV."]}, "run_times": {"this_property": ["HSE06 single point with band energies (32 atoms, 20 k-points, bands at 7 k-points): 49 s on 16 vCPUs (AMD EPYC).", "r²SCAN single point with independent-particle optics, 2 runs (32 atoms, 48 k-points): 22 s (1 k-point for the optics, 73 empty bands) and 5.8 min (110 empty bands, k·p interpolation between the k-points) on 16 vCPUs (AMD EPYC).", "Together these used 1.9 vCPU-hours."]}}